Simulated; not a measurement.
{"formula": "YbPdGe2", "space_group": "Immm", "property": "electric field gradients and quadrupole couplings", "method": {"name": "r²SCAN", "program": "our DFT code", "known_error": "In our tests on 74 crystals, 83 quadrupole couplings of various elements lay typically 10% from the measured ones, and within 25% four times in five, though small ones can be far off."}, "notes": ["The gradients are for atoms at rest. Vzz is the tensor's principal value of largest size. A coupling is the size of eQVzz/h, for the isotope's tabulated quadrupole moment Q (Stone, IAEA, INDC(NDS)-0833, 2021). A site's number counts its element's sites in the structure's order.", "Spin–orbit coupling is left out, which can move the gradients at and beside Yb. In our tests it moved some heavy elements' by next to nothing, and Bi's in Bi₂Se₃ by over half.", "The gradient at Pd is what is left of large parts that cancel. In our repeats of gradients over 0.3 × 10²¹ V/m² that passed our other checks, our DFT code's and VASP's sizes differed by over a quarter at 3 of 36 sites of Pd and 12 of 55 of Pt.", "The remaining notes are on the crystal's structure and ground state.", "r²SCAN binds trivalent Yb too weakly, by about 0.6 eV for each Yb atom beyond its usual error, and divalent YbCl₂ by 0.4, in our tests against measurement. It also puts Yb's filled 4f levels too high, which narrows the gap of a compound of divalent Yb or closes it."], "caution": "Some of these results are doubtful; see the notes after them.", "structure": {"cell": {"a": 4.344, "b": 8.831, "c": 16.114}, "sites": [["Yb", "4g", 0, 0.2387, 0], ["Yb", "4i", 0, 0, 0.2028], ["Pd", "8l", 0, 0.2497, 0.352], ["Ge", "4i", 0, 0, 0.4236], ["Ge", "4j", 0.5, 0, 0.0749], ["Ge", "8l", 0, 0.3507, 0.1966]], "relaxed_in": "r²SCAN", "starting_structure": "a calculated one from the Materials Project"}, "values": {"sites": {"Yb1": {"Vzz_1e21_V_per_m2": null}, "Yb2": {"Vzz_1e21_V_per_m2": null}, "Pd": {"Vzz_1e21_V_per_m2": -5.5, "asymmetry": 0.87, "isotope": "105Pd", "quadrupole_coupling_size_MHz": 87.7, "highest_NQR_line_MHz": 23.7}, "Ge1": {"Vzz_1e21_V_per_m2": -10.1, "asymmetry": 0.11, "Vzz_axis": "along b", "isotope": "73Ge", "quadrupole_coupling_size_MHz": 47.9, "highest_NQR_line_MHz": 7.98}, "Ge2": {"Vzz_1e21_V_per_m2": -4.03, "asymmetry": 0.28, "Vzz_axis": "along b", "isotope": "73Ge", "quadrupole_coupling_size_MHz": 19.1, "highest_NQR_line_MHz": 3.16}, "Ge3": {"Vzz_1e21_V_per_m2": 10.1, "asymmetry": 0.08, "Vzz_axis": "at 90° to its shortest bond (to Pd)", "isotope": "73Ge", "quadrupole_coupling_size_MHz": 47.9, "highest_NQR_line_MHz": 7.98}}}, "ground_state": {"method": "r²SCAN", "program": "our DFT code", "energy_above_hull_meV_per_atom": 0, "magnetic_order": "none"}, "notes_on_the_results": {"notes": ["In 10²¹ V/m², Vzz comes out as +7.94 (asymmetry 0.07) at Yb1 and +2.3 (asymmetry 0.73) at Yb2. That isn't given as a value, since the f shell may be partly filled, and this calculation can't be relied on for which of its orbitals are filled.", "By Löwdin's projections, Ge1's p orbital along the axis of Vzz holds 1.02 electrons, and the two across it 0.84 each on average; Ge2's p orbital along the axis of Vzz holds 1.06 electrons, and the two across it 0.96 each on average; Ge3's p orbital along the axis of Vzz holds 0.80 electrons, and the two across it 0.97 each on average. These counts move charge from anions to cations, so they compare only between sites with like neighbours, and to about 0.03 electron. In our tests an imbalance of under 0.2 electron followed the gradient poorly.", "At Pd, a coarser mesh of k-points may change the gradient by up to a quarter, or by 0.04 × 10²¹ V/m² where it is small.", "Where the asymmetry is near 1, Vzz's sign and axis say little.", "The remaining notes are on the crystal's structure and ground state.", "Learned potentials relaxed some other structures of this formula and put them higher, and DFT didn't calculate them, so one may still be lower.", "Spin–orbit coupling takes the ground state's density of states at the Fermi level from 0.60 to 1.73 per eV per atom. So large a change may come from a sharp peak, and is then unreliable."]}, "run_times": {"this_property": ["Our DFT code, r²SCAN single point with electric field gradients, 2 runs (16 atoms): 27 s (288 k-points) and 51 s (648 k-points) on 16 vCPUs (AMD EPYC).", "Our DFT code, r²SCAN single point (16 atoms, 288 k-points): 39 s on 16 vCPUs (AMD EPYC).", "Together these used 31 vCPU-minutes."]}}